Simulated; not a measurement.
{"material": "amorphous SiO₂/largely crystalline HfO₂ with an oxide layer of 75% Li and 25% Pb", "family": "dipole layers between amorphous silica and largely crystalline hafnia", "design": {"dopant": "Li", "codopant": "Pb", "share": 25}, "added_cations_1e14_per_cm2": {"Li": 5.44, "Pb": 1.81}, "method": "Learned potentials made this structure. NEP89 quenched the two films, and PET-MAD relaxed them, and then, with every mass set to 25 u, melted the middle of the stack at 5000 K, held it at 3200 K for 4.5 ps, cooled it to 1400 K in 9 ps and then to 100 K, and relaxed it. r²SCAN at 500 eV (PAW, Γ point, dipole correction) then relaxed it for up to 12 steps, towards 0.12 eV/Å. Atoms tagged 0 stayed where the potentials put them, and those tagged 2 moved as one body. The undoped stacks' and crystalline oxides' values were calculated beforehand in the DFT code, with the same PAW files. A threshold shift is the vacuum step of a blank, which is the same stack with a layer of HfO₂, less this stack's.", "check_against_measurements": "This method missed its check: for six elements, differences between mean shifts were 0.32 V off, where 0.25 was allowed and predicting no change gives 0.44. That supports a large change's direction, and not its size. The other quantities are unchecked. No measured shift was compared for Li. No measured shift was compared for Pb.", "limits": "There is no silicon channel, gate metal or fixed charge, and the layer was put at the interface by hand. The potentials have no explicit long-range electrostatics. PET-MAD's energies favour large dipoles more than r²SCAN's do, so it probably exaggerates differences between layers. The slab's free faces can set its gap. The melt's height is fixed by an assumed volume for each oxide, which the added thickness mostly repeats.", "note": "This is one small glass. Its step scatters from glass to glass by 0.6 to 1.2 V, depending on the layer, so only the mean of many is a prediction. A state's shares are as the DFT code divides it among the atoms, and another division would give other shares.", "zero_of_the_shifts": "The blank only adds HfO₂ to HfO₂, which should shift nothing, yet its vacuum step lies 0.26 ± 0.05 V from that of the stack with no layer, for an unknown cause. So the zero of these shifts is unsure by about that much, and those from the blank were mostly more negative than the measured ones.", "threshold_shift_of_all_cells_V": {"mean": -0.996, "standard_error": 0.079, "cells": 126, "mean_from_the_stack_with_no_layer": -0.726}, "r2SCAN": {"vacuum_step_hafnia_less_silica_eV": 0.382, "slab_gap_eV": 3.787, "highest_filled_state_shares": {"Si": 0.0, "O": 0.95, "Hf": 0.05, "Li": 0.0, "Pb": 0.0}, "lowest_empty_state_shares": {"Si": 0.18, "O": 0.6, "Hf": 0.01, "Li": 0.02, "Pb": 0.18}, "threshold_shift_V": -1.987, "largest_force_left_eV_per_angstrom": 0.075, "dopants": {"Li": {"effective_coordination_number": 2.86, "oxygen_bond_angstrom": 1.984, "share_of_its_oxygens_on_Si": 0.73, "share_of_its_oxygens_on_Hf": 0.67}, "Pb": {"effective_coordination_number": 3.64, "oxygen_bond_angstrom": 2.376, "share_of_its_oxygens_on_Si": 0.56, "share_of_its_oxygens_on_Hf": 0.78}}, "Si_O_Si_bridges": 39, "oxygens_on_one_Si": 18, "O_O_bonds": 0}, "structure_from_the_learned_potentials": {"cell_angstrom": [10.5, 10.5, 28.0], "elements": "Si Si O O Si O O Si O Si Si Si O O O O Si Si O O O O Si O O O O O Si O Si O O O O O Si O Si O Si O O O O O O O O O Si O Si Si Si Si O Si O O O O O Si Si O O O O O O Si O Hf O Hf O O O O O O O O O Hf O Hf Hf O O O O O O Hf Hf O Hf Hf O O O O O O Hf Hf O Hf Hf Hf O O Hf O Hf O O Hf O Hf O O Hf Hf O Hf O O O O O O Hf O O O O Hf O Hf O O O Li Li Pb O Li Pb O Li Li Li O O", "tags": "0110000100011010001011010101101001010110101110000001011100011110110101012221211111212112122112121111211222211121222122222222121122211122112211111111111111111", "positions_angstrom": [[4.136, 7.156, 6.294], [4.721, 6.011, 15.429], [5.49, 1.493, 12.624], [8.192, 3.64, 8.613], [0.783, 10.255, 5.946], [3.46, 0.611, 8.978], [5.888, 6.121, 8.513], [2.78, 6.444, 10.686], [10.328, 5.417, 7.891], [1.398, 2.364, 6.44], [1.23, 7.497, 5.865], [6.082, 2.752, 11.778], [7.569, 2.527, 11.095], [1.045, 3.868, 6.016], [2.538, 2.733, 10.089], [9.166, 0.664, 8.811], [3.33, 0.616, 7.371], [4.938, 7.411, 8.91], [10.402, 2.314, 13.459], [4.761, 0.127, 6.832], [3.325, 0.146, 14.029], [0.818, 7.301, 14.455], [5.347, 4.935, 7.491], [3.253, 0.574, 11.565], [4.253, 4.158, 8.4], [6.065, 5.144, 14.995], [7.31, 9.97, 7.047], [1.502, 6.423, 9.726], [6.875, 5.22, 13.581], [4.71, 5.647, 6.175], [8.563, 3.522, 10.198], [0.608, 2.029, 7.821], [0.932, 1.259, 5.311], [1.045, 0.606, 10.052], [3.703, 7.352, 7.853], [3.4, 4.964, 10.821], [5.804, 9.42, 7.116], [5.102, 2.947, 10.502], [0.883, 6.602, 12.998], [8.168, 1.87, 6.666], [10.471, 1.517, 9.21], [9.794, 10.191, 6.543], [4.739, 7.461, 14.714], [8.261, 9.536, 12.944], [2.332, 6.953, 12.181], [0.265, 6.257, 5.422], [1.03, 7.616, 7.495], [5.348, 8.243, 6.047], [2.071, 10.156, 6.964], [5.714, 8.797, 8.619], [7.937, 3.423, 7.039], [10.02, 2.693, 10.245], [8.584, 0.428, 7.29], [2.606, 1.104, 10.226], [3.839, 3.72, 9.906], [2.612, 3.803, 15.541], [6.418, 3.913, 6.862], [10.377, 4.962, 6.329], [2.784, 7.264, 5.437], [4.132, 7.345, 10.334], [8.378, 4.774, 13.864], [8.797, 4.93, 10.861], [6.135, 4.133, 12.603], [0.256, 6.779, 8.66], [5.804, 10.482, 16.597], [4.91, 5.886, 17.022], [2.973, 2.084, 6.741], [9.718, 7.702, 9.393], [0.846, 8.879, 5.095], [6.756, 6.745, 13.027], [8.918, 4.305, 6.084], [4.358, 0.281, 12.773], [3.606, 0.35, 22.841], [10.226, 7.348, 21.377], [6.092, 2.099, 21.077], [8.605, 5.525, 18.792], [6.089, 5.598, 21.084], [4.47, 7.435, 19.241], [3.104, 3.277, 17.028], [4.649, 3.783, 19.221], [7.411, 4.054, 18.347], [10.221, 7.535, 12.257], [0.84, 9.096, 21.085], [1.134, 1.59, 16.184], [0.838, 5.599, 21.091], [0.64, 7.085, 17.668], [5.399, 1.519, 17.008], [2.313, 2.099, 22.469], [3.676, 9.261, 18.746], [8.854, 3.847, 22.846], [8.815, 2.104, 20.882], [0.631, 5.02, 13.013], [4.895, 0.342, 19.298], [3.568, 2.106, 20.885], [4.549, 9.493, 16.958], [10.225, 3.848, 21.374], [0.832, 10.424, 17.34], [9.258, 3.17, 16.23], [1.422, 1.005, 14.232], [6.694, 8.714, 13.819], [6.09, 9.097, 21.082], [7.136, 9.955, 17.358], [10.155, 4.008, 19.109], [3.566, 9.096, 20.889], [3.604, 3.848, 22.844], [8.812, 5.597, 20.889], [2.312, 5.597, 22.474], [8.151, 8.236, 17.199], [2.543, 2.757, 14.321], [10.022, 3.942, 14.506], [2.311, 9.097, 22.472], [9.964, 8.835, 13.991], [8.854, 0.351, 22.836], [8.853, 7.348, 22.847], [7.56, 9.097, 22.47], [9.418, 6.267, 16.994], [10.228, 0.349, 21.369], [6.413, 3.847, 22.895], [3.563, 5.597, 20.887], [7.562, 2.099, 22.466], [3.603, 7.347, 22.842], [4.978, 0.349, 21.371], [6.415, 0.35, 22.895], [1.163, 3.847, 22.901], [0.226, 3.02, 17.457], [7.56, 5.597, 22.472], [0.39, 10.248, 12.837], [4.002, 2.002, 18.429], [1.165, 0.349, 22.895], [1.163, 7.35, 22.905], [6.412, 7.349, 22.898], [5.111, 9.354, 12.587], [8.23, 8.211, 15.162], [2.067, 5.779, 18.073], [4.975, 3.848, 21.37], [8.814, 9.094, 20.887], [1.982, 8.671, 17.785], [2.501, 0.617, 18.39], [0.84, 2.1, 21.082], [4.975, 7.346, 21.371], [9.941, 8.927, 17.528], [3.867, 5.601, 18.7], [7.35, 7.042, 18.502], [10.236, 7.026, 19.334], [1.056, 4.304, 15.873], [0.296, 9.178, 11.184], [4.16, 7.652, 12.836], [8.189, 7.056, 10.86], [10.189, 1.23, 18.353], [9.276, 0.856, 12.601], [7.734, 1.858, 18.758], [6.035, 10.191, 15.014], [6.372, 4.466, 16.887], [3.933, 9.148, 15.216], [0.613, 3.558, 11.8], [3.413, 5.136, 15.025], [0.582, 9.901, 15.333]]}, "structure_after_r2SCAN": {"cell_angstrom": [10.5, 10.5, 28.0], "elements": "Si Si O O Si O O Si O Si Si Si O O O O Si Si O O O O Si O O O O O Si O Si O O O O O Si O Si O Si O O O O O O O O O Si O Si Si Si Si O Si O O O O O Si Si O O O O O O Si O Hf O Hf O O O O O O O O O Hf O Hf Hf O O O O O O Hf Hf O Hf Hf O O O O O O Hf Hf O Hf Hf Hf O O Hf O Hf O O Hf O Hf O O Hf Hf O Hf O O O O O O Hf O O O O Hf O Hf O O O Li Li Pb O Li Pb O Li Li Li O O", "tags": "0110000100011010001011010101101001010110101110000001011100011110110101012221211111212112122112121111211222211121222122222222121122211122112211111111111111111", "positions_angstrom": [[4.136, 7.156, 6.294], [4.746, 6.227, 15.381], [5.49, 1.679, 12.669], [8.192, 3.64, 8.613], [0.783, 10.255, 5.946], [3.46, 0.611, 8.978], [5.888, 6.121, 8.513], [2.77, 6.491, 10.692], [10.328, 5.417, 7.891], [1.398, 2.364, 6.44], [1.23, 7.497, 5.865], [6.09, 2.912, 11.801], [7.574, 2.657, 11.126], [1.045, 3.868, 6.016], [2.54, 2.778, 10.021], [9.166, 0.664, 8.811], [3.33, 0.616, 7.371], [4.938, 7.411, 8.91], [10.39, 2.473, 13.444], [4.761, 0.127, 6.832], [3.35, 0.304, 14.037], [0.854, 7.512, 14.408], [5.347, 4.935, 7.491], [3.266, 0.724, 11.579], [4.253, 4.158, 8.4], [6.088, 5.348, 14.977], [7.31, 9.97, 7.047], [1.498, 6.437, 9.72], [6.896, 5.394, 13.569], [4.71, 5.647, 6.175], [8.584, 3.588, 10.194], [0.608, 2.029, 7.821], [0.932, 1.259, 5.311], [1.057, 0.636, 10.04], [3.703, 7.352, 7.853], [3.377, 5.009, 10.827], [5.804, 9.42, 7.116], [5.116, 3.047, 10.516], [0.864, 6.755, 12.979], [8.168, 1.87, 6.666], [10.463, 1.535, 9.213], [9.794, 10.191, 6.543], [4.759, 7.674, 14.662], [8.29, 9.728, 12.864], [2.32, 7.066, 12.154], [0.265, 6.257, 5.422], [1.03, 7.616, 7.495], [5.348, 8.243, 6.047], [2.071, 10.156, 6.964], [5.714, 8.797, 8.619], [7.937, 3.423, 7.039], [10.015, 2.713, 10.239], [8.584, 0.428, 7.29], [2.611, 1.161, 10.213], [3.833, 3.773, 9.914], [2.629, 4.018, 15.453], [6.418, 3.913, 6.862], [10.377, 4.962, 6.329], [2.784, 7.264, 5.437], [4.125, 7.379, 10.323], [8.379, 4.89, 13.85], [8.879, 5.012, 10.793], [6.143, 4.327, 12.57], [0.256, 6.779, 8.66], [5.888, 10.805, 16.515], [4.937, 6.159, 16.972], [2.973, 2.084, 6.741], [9.705, 7.723, 9.339], [0.846, 8.879, 5.095], [6.836, 6.922, 13.023], [8.918, 4.305, 6.084], [4.383, 0.451, 12.787], [3.72, 0.711, 22.782], [10.34, 7.708, 21.319], [6.206, 2.459, 21.019], [8.706, 5.876, 18.749], [6.204, 5.958, 21.026], [4.553, 7.781, 19.174], [3.024, 3.487, 16.975], [4.712, 4.13, 19.13], [7.496, 4.414, 18.329], [10.207, 7.678, 12.222], [0.954, 9.457, 21.026], [1.151, 1.818, 16.102], [0.952, 5.96, 21.032], [0.732, 7.416, 17.596], [5.446, 1.837, 16.903], [2.427, 2.46, 22.411], [3.762, 9.603, 18.702], [8.968, 4.208, 22.787], [8.929, 2.464, 20.823], [0.6, 5.182, 13.018], [4.997, 0.684, 19.23], [3.682, 2.466, 20.827], [4.675, 9.786, 16.93], [10.339, 4.209, 21.316], [0.906, 10.723, 17.322], [9.369, 3.409, 16.317], [1.445, 1.188, 14.188], [6.742, 8.928, 13.773], [6.204, 9.458, 21.024], [7.256, 10.333, 17.247], [10.264, 4.352, 19.049], [3.68, 9.457, 20.83], [3.718, 4.208, 22.785], [8.926, 5.958, 20.83], [2.426, 5.958, 22.416], [8.229, 8.58, 17.177], [2.565, 2.951, 14.244], [10.015, 4.079, 14.535], [2.426, 9.457, 22.414], [9.997, 9.034, 13.973], [8.968, 0.711, 22.777], [8.967, 7.709, 22.789], [7.675, 9.457, 22.412], [9.49, 6.624, 16.944], [10.343, 0.709, 21.31], [6.527, 4.207, 22.837], [3.677, 5.958, 20.829], [7.677, 2.46, 22.407], [3.717, 7.708, 22.784], [5.092, 0.709, 21.312], [6.529, 0.711, 22.837], [1.277, 4.207, 22.843], [0.434, 3.334, 17.474], [7.675, 5.957, 22.414], [0.422, 10.412, 12.785], [4.092, 2.321, 18.381], [1.28, 0.71, 22.837], [1.277, 7.711, 22.846], [6.527, 7.709, 22.839], [5.129, 9.532, 12.543], [8.264, 8.478, 15.129], [2.13, 6.068, 18.0], [5.089, 4.208, 21.312], [8.929, 9.455, 20.829], [2.091, 8.984, 17.684], [2.593, 0.934, 18.344], [0.955, 2.46, 21.024], [5.09, 7.706, 21.313], [10.003, 9.27, 17.54], [3.917, 5.956, 18.681], [7.455, 7.403, 18.492], [10.374, 7.352, 19.273], [1.097, 4.569, 15.774], [0.274, 9.333, 11.179], [4.059, 7.914, 12.873], [8.204, 7.133, 10.846], [10.369, 1.567, 18.396], [9.28, 0.998, 12.588], [7.899, 2.227, 18.672], [6.078, 10.436, 14.932], [6.401, 4.772, 16.902], [3.992, 9.354, 15.258], [0.533, 3.682, 11.868], [3.465, 5.33, 14.951], [0.58, 10.116, 15.295]]}, "run_times": ["melt and quench of 2 cells with the learned potential PET-MAD, 64 runs (157 atoms): 3,296 to 5,521 s each on 4 vCPUs (AMD EPYC, Intel Xeon).", "r²SCAN relaxation, 126 runs (157 atoms): 100 to 691 s each on 16 vCPUs (AMD EPYC, Intel Xeon).", "HSE06 single point, 4 runs (157 atoms): 333 to 671 s each on 16 vCPUs (AMD EPYC, Intel Xeon)."]}